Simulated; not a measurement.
{"formula": "La6GeN4", "space_group": "Cmcm", "property": "Bader charges", "method": {"name": "r²SCAN, with Bader's analysis of the density", "program": "our DFT code", "known_error": "In our tests on over 100 crystals, our DFT code's and VASP's mean charges of an element differed by 0.01 e in the median, and by about 0.3 e at most, in perchlorates, where our DFT code's match a calculation with all the electrons."}, "notes": ["Sites are numbered by element in the order of the structure's list, and are given only where an element's atoms differ by 0.05 e or more.", "A Bader charge is not an oxidation state: in a salt it's usually smaller, and in an alloy it also counts how the atoms share the space.", "Our own script averages the atoms' charges, and gives any maximum of the density on a bond between two like atoms of a non-metal or metalloid to those atoms.", "Electrons between the atoms, as in an electride, count as an atom's unless the density has a maximum there.", "The remaining notes are on the crystal's structure and ground state.", "r²SCAN can give a metal moments that are too large, or that the real one lacks, and can choose the wrong order."], "caution": "The crystal's structure or ground state is in some doubt; see the notes after the results.", "structure": {"cell": {"a": 3.84, "b": 12.563, "c": 19.727}, "sites": [["La", "4a", 0, 0, 0], ["La", "4c", 0, 0.1476, 0.25], ["La", "8f", 0, 0.278, 0.5779], ["La", "8f", 0, 0.4573, 0.1492], ["Ge", "4c", 0, 0.8336, 0.25], ["N", "8f", 0, 0.0841, 0.1224], ["N", "8f", 0, 0.3596, 0.0394]], "relaxed_in": "r²SCAN", "starting_structure": "a calculated one from the Alexandria database"}, "values": {"mean_charges_e": {"La": 1.52, "Ge": -1.78, "N": -1.83}, "charges_of_unlike_sites_e": {"La1": 1.65, "La2": 1.18, "La3": 1.66, "La4": 1.48}, "mean_basin_volumes_Å3": {"La": 22.6, "Ge": 34.2, "N": 17.0}}, "ground_state": {"method": "r²SCAN", "program": "our DFT code", "energy_above_hull_meV_per_atom": 19, "magnetic_order": "ferromagnetic", "kind_of_order_is_decided_in_this_method": false}, "notes_on_the_results": {"notes": ["The remaining notes are on the crystal's structure and ground state.", "The magnetic order is undecided, since a rougher run with opposed spins, which are slight within the atomic spheres, ended near or below parallel spins and wasn't followed up."]}, "run_times": {"this_property": ["Our DFT code, r²SCAN single point with Bader charges (22 atoms, 216 k-points, spin-polarised): 1.9 min on 16 vCPUs (AMD EPYC)."]}}